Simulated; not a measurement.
{"formula": "As2TeSe2", "space_group": "R3m", "property": "electronic permittivity and Born charges", "method": {"name": "HSE06 perturbation theory, with the ions held, on the structure from r²SCAN+rVV10", "program": "dft", "known_error": "In our tests of HSE06 on 19 crystals without moments, the electronic permittivity was typically 2% from the measured one, and at worst 35% too low."}, "notes": ["Those differ slightly, which adds to the error of any difference between the runs, and can by itself fail a check.", "The structure's stability wasn't tested in HSE06.", "The values leave out spin–orbit coupling.", "The remaining notes are on the crystal's structure and ground state.", "Without spin–orbit coupling, a narrow gap in r²SCAN+rVV10 of a compound of Sb, Te, Hg or Tl can be too wide as well as too narrow.", "With spin–orbit coupling a gap in r²SCAN+rVV10 is usually too narrow, so it needn't be nearer the real one than the gap without."], "caution": "Some of these results are doubtful; see the notes after them.", "values": {"electronic_permittivity": null, "refractive_index": null, "principal_refractive_indices": null, "birefringence": null, "reflectance_below_the_gap": null, "electronic_polarisability_Å3_per_formula_unit": null, "electronic_permittivity_tensor": null, "born_charges_e": null}, "structure": {"cell": {"a": 3.866, "c": 28.67}, "sites": [["As", "3a", 0, 0, 0], ["As", "3a", 0, 0, 0.214], ["Te", "3a", 0, 0, 0.3909], ["Se", "3a", 0, 0, 0.6059], ["Se", "3a", 0, 0, 0.8313]], "relaxed_in": "r²SCAN+rVV10", "starting_structure": "a calculated one from the Alexandria database"}, "ground_state": {"method": "r²SCAN+rVV10", "program": "dft", "energy_above_hull_meV_per_atom": 21, "magnetic_order": "none"}, "notes_on_the_results": {"notes": ["The numbers that follow are only as calculated, and are too unsure to count as results. The response to a field didn't converge with the k-points of our usual mesh, and no finer one was run.", "Electronic permittivity ε∞, with the ions held: 30.58 in the plane of a and b and 14.02 along c, with a mean of 25.06. Well below the gap and above the vibrations, the mean gives a refractive index of 5.006, and the birefringence is 1.786, with the lower index for a field along c.", "Born charges in e, as means over directions: As1 +5.71 (principal values +2.65, +7.24 and +7.24), As2 +7.60 (principal values +2.49, +10.16 and +10.16), Te −2.35 (principal values −3.42, −3.42 and −0.21), Se1 −6.16 (principal values −7.46, −7.46 and −3.56), Se2 −4.80 (principal values −6.51, −6.51 and −1.37).", "Where the gap without exact exchange is narrow or closed, as it is here, HSE06's electronic permittivity can be far off."]}, "run_times": {"this_property": ["HSE06 single point (5 atoms, 100 k-points): 18 s on 16 vCPUs (AMD EPYC).", "HSE06 DFPT permittivity and Born charges with their ground state (5 atoms, 100 k-points): 9.7 min on 16 vCPUs (AMD EPYC).", "r²SCAN DFPT permittivity and Born charges with their ground state (5 atoms, 100 k-points): 2.3 min on 4 vCPUs (AMD EPYC).", "r²SCAN DFPT permittivity and Born charges with their ground state (5 atoms, 432 k-points, 2,000-point k-mesh for the density and further k-points of its own for the field's response): 56 s on 16 vCPUs (AMD EPYC).", "Together these used 3.1 vCPU-hours."]}}